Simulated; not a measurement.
{"step": "TaCl* → Ta* + Cl*", "face": "TaSi₂(10-12)", "about": "Part of a network of reactions for the thermal atomic layer deposition of TaSi2 on itself. The slab was cut from the crystal at rev-vdW-DF2's lattice (a = 4.800, c = 6.586 Å), and is 7.6 Å thick, with its lowest 52% of atoms held and Si outermost. In rev-vdW-DF2 it had the lowest surface energy of 24 endings of 6 low-index faces that aren't polar, each in its smallest cell, at chemical potentials midway between those of the film's equilibria with its two neighbouring solids. In rev-vdW-DF2's tests of this slab with Cl, CO and an adatom, a finer k-mesh than the energies' moved an energy of adsorption by up to 0.009 eV (0.6%), a wider cell (where the site was the same) by 0.01 eV (0.7%), and more held layers by 0.06 eV (3.8%), where the percentages are of those energies' mean size.", "method": "Plane-wave PAW DFT in our DFT code. rev-vdW-DF2 made the structures and vibrations, from starts that learned potentials proposed, and r²SCAN+rVV10, optB88-vdW and RPBE are single points on those structures. optB88-vdW is close kin to rev-vdW-DF2, so their agreement shows little, and RPBE has no dispersion, so it binds large fragments too weakly. A star marks what is adsorbed. Each fragment is alone in its cell on a clean face, where a film that grows is crowded and rough. Energies are electronic, with no zero-point energy unless they say so. The slab is Ta27Si60, with its lowest 45 atoms held, in a cell of 1.53 nm² by 25 Å, with a dipole correction. Its k-mesh is 2×2 shifted for structures and 3×3 shifted for energies, which are extrapolated from a Gaussian smearing of 0.2 eV. Each energy had a search for lower electronic states. rev-vdW-DF2's also tested for a magnet, and the other methods have spin only where it found one. Wavenumbers are with the slab held still, so by the reduced mass the stretch of a bond to one of its atoms is too low, by up to about half where that atom is much the lighter. Reactants and products are each at their lowest found, and apart, from runs that aren't among those timed here. Atoms count as bonded within 1.22 times the sum of their covalent radii plus 0.1 Å, and hollows of different stacking aren't told apart.", "search": "The learned potential PET-MAD began 18 scans and 40 guesses with the bonds half made, and refined the lowest, which it also tried at 24 other places. Another learned potential climbed from 32 copies of the lowest tops. DFT tried 2 of the lowest paths, and a lower one may exist. Moves between sites and conformers are taken to be faster than the step. One calculator jumped between all these structures, which is the likely cause of any warning on its trajectory's energy.", "known_errors": ["Against 15 barriers of small molecules on Ru, Rh, Ir and NiAl, derived from measurements (three are those of functionals that match molecular beams, one of them RPBE), the mean absolute error was 0.41 eV (46% of the mean size) in rev-vdW-DF2, 0.50 (55%) in r²SCAN+rVV10, 0.35 (39%) in optB88-vdW and 0.16 (18%) in RPBE. On average rev-vdW-DF2 put the 7 from the gas 0.56 eV (77%) too low, the 5 splittings on the surface 0.29 eV (31%) too low and the 3 recombinations 0.28 eV (22%) too high. In rev-vdW-DF2, 29 differences between them of over 0.2 eV (0.87 on average) were 58% off, and 86% had the right sign. So rev-vdW-DF2 missed our pass mark (0.2 eV and 25%, with differences under 50% off and 85% right in sign). RPBE met it. Trends between faces are barely tested. No measured case had a halogen, a precursor or a large ligand, or was on Mo or a silicide.", "In all 26 whole reactions that were checked against tabulated enthalpies (of metal halides, carbonyls and RuO₄), all four methods put the way from the gaseous precursor to the film too far uphill, by a mean 1.6 to 1.9 eV a molecule (47% to 57% of the mean size). Their spread doesn't show this error, and how it's shared among the steps is unknown.", "A random 162 steps were searched again on PET-MAD alone, about three times as hard and from another seed. In rev-vdW-DF2 its top was over 0.1 eV lower (about 14% of a typical barrier) in 24, and that much higher in 11. Only 10 of the lower ones were converged saddles that lead to the products, and those were at most 0.5 eV lower.", "As a test of the program alone, VASP made r²SCAN+rVV10 single points on the same structures for 1099 steps of smaller fragments without spin. Its barriers differed from our DFT code's by a mean 0.004 eV (0.6% of their mean size), and by at most 0.03."], "outcome": "The top is a saddle that was converged on DFT's forces, with a negative curvature along its mode. DFT relaxations from its two sides gave the structures before and after it. Those could stop at 0.05 eV/Å, so either may be a shelf and no true minimum.", "top_above_the_reactants_eV": {"rev-vdW-DF2": 1.61, "r²SCAN+rVV10": 1.75, "optB88-vdW": 1.62, "RPBE": 1.8, "range": "0.19 eV, 11% of their mean size (0.14 eV without RPBE)"}, "reaction_energy_eV": {"rev-vdW-DF2": 1.25, "r²SCAN+rVV10": 1.31, "optB88-vdW": 1.29, "RPBE": 1.46, "range": "0.21 eV, 16% of their mean size (0.06 eV without RPBE)", "signs": "agree"}, "rates": {"about": "By transition-state theory, at kT/h over the highest in free energy of the top and the two sides, with no tunnelling, diffusion or count of equivalent paths. Where two fragments meet, a constant is per site, and is to be multiplied by both coverages. The adsorbate's atoms vibrate harmonically on a rigid slab, with imaginary modes and those under 50 cm⁻¹ raised to that, which understates the entropy of what is loosely bound.", "°C": [200, 300, 400], "forward": {"rev-vdW-DF2_zero_point_change_to_the_top_eV": -0.01, "rev-vdW-DF2_prefactor_over_the_top_at_300_°C_per_s": "1.4e+12", "log10_rate_constant_per_s": {"rev-vdW-DF2": [-4.9, -1.9, 0.2], "r²SCAN+rVV10": [-6.4, -3.1, -0.9], "optB88-vdW": [-5.0, -2.0, 0.1], "RPBE": [-7.0, -3.6, -1.3], "range": [2.1, 1.7, 1.5], "range_without_RPBE": [1.5, 1.2, 1.1]}}, "backward": {"rev-vdW-DF2_zero_point_change_to_the_top_eV": -0.01, "rev-vdW-DF2_prefactor_over_the_top_at_300_°C_per_s": "5.4e+12", "log10_rate_constant_per_s": {"rev-vdW-DF2": [9.0, 9.7, 10.2], "r²SCAN+rVV10": [8.2, 9.0, 9.6], "optB88-vdW": [9.4, 10.0, 10.4], "RPBE": [9.2, 9.8, 10.3], "range": [1.2, 1.0, 0.8], "range_without_RPBE": [1.2, 1.0, 0.8]}}}, "in_rev-vdW-DF2": {"apart": {"TaCl*": "Ta to 5 Si and 2 Ta", "Ta*": "Ta to 5 Si and 2 Ta", "Cl*": "Cl to 1 Si and 1 Ta"}, "along_the_path": {"before": {"eV_against_the_top_on_the_structures_mesh": -1.58, "parting_Ta1–Cl2_Å": 2.3, "bonded": "Ta to 5 Si and 2 Ta"}, "top": {"eV_against_the_top_on_the_structures_mesh": 0.0, "parting_Ta1–Cl2_Å": 3.43, "bonded": "Ta to 5 Si and 2 Ta; Cl to 1 Si and 1 Ta"}, "after": {"eV_against_the_top_on_the_structures_mesh": -0.25, "parting_Ta1–Cl2_Å": 4.18, "bonded": "Ta to 5 Si and 2 Ta; Cl to 1 Si and 1 Ta"}}, "at_the_top": {"bonds_to_the_slab_Å": {"Ta1–Si(s)": [2.47, 2.54, 2.65, 2.65, 2.66], "Ta1–Ta(s)": [2.98, 3.22], "Cl2–Ta(s)": [2.55], "Cl2–Si(s)": [2.71]}, "bader_charge_e": 0.06, "bader_charges_e": {"Ta1": 0.68, "Cl2": -0.62}, "work_function_eV": {"clean": 4.94, "with_it": 4.7}, "d_band_centre_of_the_bonded_atoms_when_clean_eV": 0.62, "largest_move_of_a_slab_atom_Å": 0.37, "wavenumbers_cm-1": "131i 80 91 131 156 224", "structure_Å": "Ta1 0.00 0.00 0.79; Cl2 -3.15 -0.97 1.74; Si(s) -0.11 0.16 -1.68; Ta(s) -2.47 -0.74 -0.71; Ta(s) 0.69 2.73 -0.78; Si(s) 1.74 -1.36 -0.67; Si(s) -0.53 -2.48 0.03; Si(s) 2.38 0.93 0.05; Si(s) -1.68 1.78 0.10; Si(s) -4.82 -2.03 -0.11"}}, "run_times": ["a search for a fragment's poses with the learned potential PET-MAD (89 atoms): 230 s on 16 vCPUs (AMD EPYC).", "a search for a step's saddles with the learned potential PET-MAD (89 atoms): 1,241 s on 16 vCPUs (AMD EPYC).", "rev-vdW-DF2 search for a saddle and its ends in our DFT code, with the learned potential PET-MAD choosing the steps (89 atoms): 1,196 s on 16 vCPUs (AMD EPYC).", "rev-vdW-DF2 relaxation of a slab in our DFT code (87 atoms): 36 s on 16 vCPUs (AMD EPYC).", "rev-vdW-DF2 single point on a slab in our DFT code, with a search for lower electronic states, 3 runs (87 to 89 atoms): 24 to 488 s each on 16 vCPUs (AMD EPYC).", "r²SCAN+rVV10 single point on a slab in our DFT code, with a search for lower electronic states, 2 runs (87 to 89 atoms): 135 to 286 s each on 16 vCPUs (AMD EPYC).", "optB88-vdW single point on a slab in our DFT code, with a search for lower electronic states, 2 runs (87 to 89 atoms): 43 to 124 s each on 16 vCPUs (AMD EPYC).", "RPBE single point on a slab in our DFT code, with a search for lower electronic states, 2 runs (87 to 89 atoms): 48 to 82 s each on 16 vCPUs (AMD EPYC).", "searches for saddles and their ends with a learned potential, and not DFT (89 atoms): 30 s on one shared H100.", "rev-vdW-DF2 force constants of an adsorbate by finite differences in our DFT code (89 atoms): 263 s on 16 vCPUs (AMD EPYC)."]}